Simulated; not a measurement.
{"property": "binding of a point defect to a dislocation", "host": "CdTe", "host_structure": "zinc-blende", "dislocation": "30° Shockley partial", "burgers_vector": "1/6⟨112⟩, 2.68 Å long", "line": "⟨110⟩", "glide_plane": "{111}", "core": "Te core", "form": "another bonding, which relaxed from the start 'glide set, with its core atoms paired along the line'", "defect": "interstitial Na", "series": ["Interstitials at the 30° Shockley partial (Te core) in CdTe, by defect", "Interstitial Na at the dislocations of CdTe, by dislocation"], "definition": "The defect's energy in the perfect crystal less that at its best place found at the core, each over the same cell without it, so that a positive value means attraction. The defect is defined by the atoms added and removed, and may take any shape. The main value has the Fermi level 57% of the way up each method's own gap, which is about as near to the middle as the clean cores stay neutral in HSE06, and on each side the charge that HSE06 makes stable there, among those found. The cores' own bands keep their filling.", "cell": "A periodic cell of 576 atoms, 18.5 Å long along the line, has two straight dislocations of opposite sign, joined by a ribbon of intrinsic stacking fault. Each lies 22 Å from the nearest other, and the cell was strained to cancel its mean stress, except along the line. The two cores are chemically unlike, and can carry opposite charges, which shifts each one's electrostatic potential. One dislocation takes the defect.", "method": "Plane-wave PAW DFT in our DFT code, at 0 K, with no vibrations or spin–orbit coupling. Every run has a cutoff of 330 eV (the middle of its fade, and below the program's default for many elements), with our DFT code's larger frozen core for Cd and Te, and Gaussian smearing of 0.01 eV. r²SCAN relaxed the structures, at its own lattice. The values in HSE06 and a dielectric-dependent r²SCAN hybrid (13.3% exact exchange, which is 1/ε∞ in r²SCAN) are single points on those. Each supercell's energy follows our DFT code's search for lower electronic states, magnetic ones included. The reference is a perfect supercell of 576 atoms with the same length along the line. Forces are under 0.02 eV/Å, at the k-point (¼, ¼, ¼). Charged cells have Kumagai and Oba's correction, with r²SCAN's static permittivity (a mean of 10.7), and the two cells are aligned by the potential at the atoms farthest from the cores. A charge counts only where our own test finds its carriers bound to the defect, and not spread through the cell or along a core. A carrier that only a hybrid's own relaxation would trap is missed.", "search": "At the core the learned potential PET-MAD made 96 relaxations, from unlike hollows and other places and from random leaps. At each charge of the main search another learned potential relaxed 76 starts. In 112 more in all, the interstitial had changed places with a near atom. DFT relaxed 18 structures: the lowest of those, and at other charges its own lowest. The perfect crystal was searched likewise, with 6 in DFT.", "known_errors": "This kind of calculation missed its small check against measurements. In Si, r²SCAN binds neutral O 44% and neutral B 90% more strongly than measured, and neutral Au 53% more weakly, though measurements average over sites. A weaker check of sites, mostly against images of nitride alloys, passed with 9 of 10: in eight cases in GaN, AlN and diamond (four from one experiment) r²SCAN puts the solute on the observed side of the core, as its size alone would, and in GaN it picks the dislocation that gathers more Al, but not the one that gathers more Mg. Binding energies in other hosts, and the charge levels, are unchecked. In 15 repeats, a cell with 1.8 times the atoms changed r²SCAN's binding by 0.025 eV (3%) on average, and by up to 0.08 eV (20%) for a charged dopant in GaAs. In 5, a longer line changed it by 0.016 eV (1%) on average. In 29 random cases, two searches from different seeds, one twice as wide and neither with exchanges of atoms, gave main values within 0.05 eV in 25. For a vacancy and an interstitial in SiC they differed by 0.6 and 0.7 eV (19 and 66%). In 6 cases the energy at some charge differed by over 0.1 eV, so the other charges and the levels are less sure. On 67 bindings in 14 semiconductors, r²SCAN in VASP differed by 0.024 eV (2%) on average, and at most by 0.18 eV (43%), for Cu in InP. That leaves out five in which VASP ended in another spin state, and those in which it gave no value. In 58 tests of r²SCAN, PBEsol and RPBE on small cells, these settings gave forces within 0.5% of those at 600 eV with the default cores.", "doubts": ["A charged defect's binding here includes the electrostatic potential of a charged line, which depends on the distance to the other core, and in a real crystal on its screening."], "charge": {"at_the_core": 1, "in_the_perfect_crystal": 1}, "binding_energy_eV": {"r²SCAN": 0.79, "HSE06": 0.83, "dielectric-dependent r²SCAN hybrid": 0.84}, "agreement": "All find attraction. They span 0.05 eV, or 6% of their mean size.", "by_charge": {"+3": {"r²SCAN at the core": "4 Te + 4 Cd at 3.08–3.61 Å, 0.0 μB, but not stable while the clean core is neutral, so the core itself may hold these carriers", "r²SCAN in the perfect crystal": "leaves holes in a band"}, "+2": {"r²SCAN at the core": "4 Te + 4 Cd at 3.04–3.62 Å, 1.0 μB, but not stable while the clean core is neutral, so the core itself may hold these carriers", "r²SCAN in the perfect crystal": "not calculated"}, "+1": {"r²SCAN at the core": "6 Te + 4 Cd at 3.09–3.75 Å, 0.0 μB", "r²SCAN in the perfect crystal": "4 Cd + 6 Te at 3.07–3.25 Å, 0.0 μB", "binding_eV": {"r²SCAN": 0.79, "HSE06": 0.83}}, "0": {"r²SCAN at the core": "leaves electrons in a band", "r²SCAN in the perfect crystal": "leaves electrons in a band"}, "−1": {"r²SCAN at the core": "not calculated", "r²SCAN in the perfect crystal": "leaves electrons in a band"}}, "charge_levels": {"about": "Transitions between the charges that count, in eV above the perfect crystal's valence edge, so with no shallow, hydrogen-like ones. HSE06 has only the charges that r²SCAN makes stable in or near its gap, at the core or in the crystal. The core's are given only within the window in which the clean core stays neutral, as judged by the clean array's bands and by opening or forming a bond to trap two carriers, with like trials of one. Here it's narrowed by a deeper trap, which separate runs found by relaxing a guest's charged form without the guest.", "r²SCAN": {"crystal's_gap": 1.17, "in_the_perfect_crystal": "none found", "window": [0.55, 1.12], "at_the_core": "none found", "binding_eV_with_the_Fermi_level_at_the_window's_ends": [0.79, 0.79]}, "HSE06": {"crystal's_gap": 1.52, "in_the_perfect_crystal": "none found", "window": [0.86, 1.46], "at_the_core": "none found", "binding_eV_with_the_Fermi_level_at_the_window's_ends": [0.83, 0.83]}}, "by_place": {"about": "r²SCAN's binding at each unlike place that it relaxed, with the charge +1 there and in the perfect crystal.", "columns": ["x from the core's middle (Å)", "y", "the clean site's volume (% over the crystal's)", "nearest atoms", "binding (eV)"], "rows": [[-2.7, 1.6, 1.4, "6 Te + 4 Cd at 3.09–3.75 Å", 0.79], [-2.8, 1.4, 0.3, "6 Te + 4 Cd at 3.07–3.66 Å", 0.73], [2.2, 1.2, 0.3, "5 Te + 4 Cd at 2.99–3.66 Å", 0.66], [0.8, 1.7, 1.5, "5 Te + 3 Cd at 2.86–3.55 Å", 0.63], [-3.2, -1.7, 0.2, "5 Te + 5 Cd at 2.95–3.67 Å", 0.63], [2.5, -1.0, 0.2, "4 Te + 3 Cd at 2.88–3.46 Å", 0.58]]}, "structures_in_r²SCAN": {"about": "Of the main states. Atoms are given in Å from the guest, with z along the line, and at the core y normal to {111}. The crystal's nearest neighbours are 2.84 Å apart. An interstitial's clean site is the six nearest atoms of the clean cell. A Löwdin charge depends on its basis, and suits only a comparison of the two places.", "clean_core": {"period_ang": 9.27, "in_9.27_ang_of_line": {"rings_of_3_4_5_or_7_atoms": {"4": 1}, "atoms_without_their_four_usual_neighbours": {"Te bonded to 3 Cd": 2}}, "shortest_and_longest_bonds_ang": {"Cd–Te": [2.76, 2.94]}, "least_and_greatest_bond_angle_deg": [84, 134]}, "at_the_core": {"ang_from_the_core's_middle": 3.1, "side": "away from the extra half-plane (stretched)", "clean_site's_Voronoi_volume_percent_over_the_crystal's": 1.4, "electron's_potential_energy_at_the_clean_site_over_the_far_atoms'_eV": 0.44, "nearest_atoms": "6 Te + 4 Cd at 3.09–3.75 Å", "host_atoms_that_moved_over_0.3_bonds": 0, "Lowdin_charge_e": 0.6, "moment_added_to_the_cell_muB": 0.0, "charge_correction_eV": 0.06, "atoms": ["Na 0.00 0.00 0.00", "Te 0.62 -1.96 -2.31", "Te 0.64 -1.92 2.34", "Te 2.58 1.76 0.53", "Te -1.60 1.86 -2.06", "Cd -2.05 -0.99 2.37", "Cd -1.99 -1.03 -2.57", "Cd 1.19 2.75 -1.89", "Te -1.60 1.87 2.56", "Cd 3.20 -1.16 1.07", "Te -3.26 -1.85 -0.09", "Cd 1.18 2.78 2.79", "Cd -2.98 2.84 0.25", "Te 4.27 -1.96 -1.34", "Cd 1.97 -1.07 -4.56"]}, "in_the_perfect_crystal": {"nearest_atoms": "4 Cd + 6 Te at 3.07–3.25 Å", "host_atoms_that_moved_over_0.3_bonds": 0, "Lowdin_charge_e": 0.57, "moment_added_to_the_cell_muB": 0.0, "charge_correction_eV": 0.06, "atoms": ["Na 0.00 0.00 0.00", "Cd 1.45 -1.03 2.51", "Cd -2.90 -1.03 0.00", "Cd 1.45 -1.03 -2.51", "Cd 0.00 3.08 0.00", "Te -2.65 1.87 0.00", "Te -1.32 -1.88 2.29", "Te 1.33 1.87 2.29", "Te -1.32 -1.88 -2.30", "Te 1.33 1.87 -2.30", "Te 2.65 -1.87 0.00"]}}, "run_times": ["r²SCAN relaxation of the host alone in the dipole's cell, with a search for lower electronic states, in our DFT code (576 atoms): 81 s on one H200.", "a search of a defect's sites and shapes, with the learned potential PET-MAD, 2 runs (576 atoms): 139 to 418 s each on 16 vCPUs (AMD EPYC, Intel Xeon).", "r²SCAN relaxation of the defect in the dipole's cell, with a search for lower electronic states, in our DFT code, 18 runs (577 atoms): 71 to 390 s each on one H100.", "relaxations with a learned potential, and not DFT, 12 runs (577 atoms): 4 to 14 s each on one shared H100.", "r²SCAN relaxation of the host after the guest has left, in the dipole's cell, with a search for lower electronic states, in our DFT code, 3 runs (576 atoms): 106 to 116 s each on one H100.", "HSE06 single point of the defect in the dipole's cell, with a search for lower electronic states, in our DFT code, 2 runs (577 atoms): 168 to 177 s each on one H100.", "HSE06 single point of the host alone in the dipole's cell, with a search for lower electronic states, in our DFT code (576 atoms): 143 s on one H200.", "r²SCAN relaxation of carriers that the clean core traps, in the dipole's cell, with a search for lower electronic states, in our DFT code, 7 runs (576 atoms): 87 to 180 s each on one H100.", "HSE06 single point of carriers that the clean core traps, in the dipole's cell, with a search for lower electronic states, in our DFT code, 3 runs (576 atoms): 159 to 165 s each on one H100.", "dielectric-dependent r²SCAN hybrid single point of the defect in the dipole's cell, with a search for lower electronic states, in our DFT code (577 atoms): 234 s on one H100.", "dielectric-dependent r²SCAN hybrid single point of the host alone in the dipole's cell, with a search for lower electronic states, in our DFT code (576 atoms): 204 s on one H200.", "r²SCAN relaxation of the host alone in the perfect supercell, with a search for lower electronic states, in our DFT code (576 atoms): 61 s on one H100.", "r²SCAN relaxation of the defect in the perfect supercell, with a search for lower electronic states, in our DFT code, 6 runs (577 atoms): 67 to 79 s each on one H100.", "HSE06 single point of the defect in the perfect supercell, with a search for lower electronic states, in our DFT code (577 atoms): 163 s on one H100.", "HSE06 single point of the host alone in the perfect supercell, with a search for lower electronic states, in our DFT code (576 atoms): 135 s on one H200.", "dielectric-dependent r²SCAN hybrid single point of the defect in the perfect supercell, with a search for lower electronic states, in our DFT code (577 atoms): 231 s on one H100.", "dielectric-dependent r²SCAN hybrid single point of the host alone in the perfect supercell, with a search for lower electronic states, in our DFT code (576 atoms): 201 s on one H200."]}